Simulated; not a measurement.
{"formula": "HfRh", "space_group": "Pm-3m", "property": "relaxed structure and ground state", "method": {"name": "optB88-vdW", "program": "VASP 6.6.1", "in_general": "The crystal is relaxed with density functional theory in VASP, a plane-wave PAW code, using optB88-vdW, a nonlocal van der Waals functional, with spin. DFT starts from a learned potential's guess (PET-MAD or PET-OMat) where that lies near the starting structure, and from the starting structure too where the guess goes far. A few collinear magnetic orders are tried wherever a moment survives, and the relaxation keeps the starting symmetry unless such an order lowers it. All this is at 0 K, for perfectly ordered crystals, without zero-point energy, spin–orbit coupling or a Hubbard U. VASP gives the energies, forces and stresses, and our own optimiser moves the atoms and the cell, with the stress corrected for the finite cutoff."}, "values": {"volume_Å3_per_atom": 17.34, "density_g_per_cm3": 13.47, "formation_energy_eV_per_atom": -0.859, "band_gap_eV": 0.0, "magnetic_order": "none"}, "structure": {"cell": {"a": 3.261}, "sites": [["Hf", "1a", 0, 0, 0], ["Rh", "1b", 0.5, 0.5, 0.5]], "relaxed_in": "optB88-vdW", "starting_structure": "a measured one from the Crystallography Open Database", "before_relaxation": {"space_group": "Pm-3m", "cell": {"a": 3.227}, "sites": [["Hf", "1a", 0, 0, 0], ["Rh", "1b", 0.5, 0.5, 0.5]]}}, "measured": ["Measured at an unlisted temperature: a = 3.227 Å (Zeitschrift für Metallkunde 55, 704, 1964; COD 1522742). The relaxed volume is 3.2% larger."], "notes_on_the_results": {"notes": ["Relaxed HfRh: space group Pm-3m, 2 atoms in the primitive cell, 17.34 Å³ per atom, 13.47 g/cm³", "Neighbours: Hf has 8 Rh at 2.82 Å and 6 Hf at 3.26 Å. Rh has 8 Hf at 2.82 Å and 6 Rh at 3.26 Å.", "Formation energy: −0.859 eV per atom, from hcp Hf (space group P6_3/mmc) and fcc Rh (space group Fm-3m).", "Magnetism: no moments. No lower state came from starting with parallel or opposed spins.", "Band gap (optB88-vdW): none, so it is a metal. The density of states at the Fermi level, averaged over about 0.1 eV, is 0.94 per eV per atom."]}, "run_times": {"this_calculation": ["VASP, optB88-vdW single point, 7 runs (light settings): from 14 s (2 atoms, 128 k-points, spin-polarised) to 53 s (4 atoms, 512 k-points, spin-polarised) on 16 vCPUs, summing to 3.9 min.", "The learned potential PET-OMat, finite-difference Hessian to precondition DFT's relaxation, 2 runs (2 atoms): 7 to 8 s each on 4 vCPUs (AMD EPYC).", "VASP, optB88-vdW relaxation, 2 runs (2 atoms, 3 steps): 40 s (1,372 k-points) and 55 s (3,456 k-points) on 16 vCPUs.", "VASP, optB88-vdW single point with band energies (2 atoms, 1,372 k-points, bands at 140 k-points): 17 s on 16 vCPUs (AMD EPYC).", "Together these used 93 vCPU-minutes."]}}